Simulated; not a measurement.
{"formula": "La3PdCu2In3", "space_group": "P-62m", "property": "relaxed structure and formation energy", "method": {"name": "r²SCAN", "program": "dft", "known_error": "On alloys and other crystals with few anions or none in our tests, it missed measured formation enthalpies by 0.05 eV per atom and volumes by 1.5% on average. Its competing phases and elements may have used any of our builds. Put on one zero, their energies agreed within 0.13 meV per atom in nine of ten, but about one magnetic run in fifty ended in another state."}, "notes": ["A learned potential took the relaxation's first steps, and DFT finished it. No distortion of lower symmetry was looked for, except any that an order of spins or orbitals brings, so the crystal may be unstable against one.", "The hull is built from a list of measured and predicted phases of these elements, in the same method. Most of those were relaxed by a learned potential and then loosely by DFT, which in a few left the potential's cell as it was.", "In our tests the cohesive energies of 22 transition metals missed by 0.4 eV per atom on average, and a compound carries its elements' errors in proportion.", "The states at the Fermi level are averaged over about 0.1 eV.", "The formation energy is relative to double hcp La, fcc Pd (ferromagnetic in r²SCAN, unlike the real metal; the moments lower that metal by about 10 meV per Pd atom), fcc Cu and tetragonal In.", "Our list of phases has no other structure of this formula, so none was compared."], "structure": {"cell": {"a": 7.682, "c": 4.203}, "sites": [["La", "3f", 0.4157, 0, 0], ["Pd", "1a", 0, 0, 0], ["Cu", "2d", "1/3", "2/3", 0.5], ["In", "3g", 0.7533, 0, 0.5]], "relaxed_in": "r²SCAN", "before_relaxation": {"source": "a calculated one from the Open Quantum Materials Database", "space_group": "P-62m", "cell": {"a": 7.739, "c": 4.18}, "sites": [["La", "3f", 0.4154, 0, 0], ["Pd", "1a", 0, 0, 0], ["Cu", "2d", "1/3", "2/3", 0.5], ["In", "3g", 0.7516, 0, 0.5]]}}, "values": {"formation_energy_eV_per_atom": -0.582, "energy_above_hull_meV_per_atom": 31, "cohesive_energy_eV_per_atom": 4.01, "band_gap_eV": 0.0, "states_at_fermi_level_per_eV_per_atom": 0.59, "unenhanced_sommerfeld_coefficient_mJ_per_K2_per_mol_of_atoms": 1.39, "density_g_per_cm3": 7.69, "volume_Å3_per_atom": 23.87, "magnetic_order": "none", "dimensions_of_bonding": 3, "is_polar": false, "nearest_neighbours_Å": {"Pd–In": 2.83, "Cu–In": 2.95, "La–Cu": 3.12}, "neighbours": {"La": "4 Cu at 3.12 Å, 1 Pd at 3.19 Å, 6 In (2 at 3.34 and 4 at 3.49 Å) and 4 La at 4.00 Å", "Pd": "6 In at 2.83 Å and 3 La at 3.19 Å", "Cu": "3 In at 2.95 Å and 6 La at 3.12 Å", "In": "2 Pd at 2.83 Å, 2 Cu at 2.95 Å, 2 In at 3.28 Å and 6 La (2 at 3.34 and 4 at 3.49 Å)"}, "lowest_mixture_of_other_formulas": [{"formula": "La3Pd2CuIn3", "space_group": "P-62m", "share_of_atoms": 0.5, "formation_energy_eV_per_atom": -0.766, "structure_is_from": "OQMD"}, {"formula": "LaIn", "space_group": "I4/mmm", "share_of_atoms": 0.267, "formation_energy_eV_per_atom": -0.66, "structure_is_from": "our own calculations"}, {"formula": "LaCu5In", "space_group": "Pnnm", "share_of_atoms": 0.233, "formation_energy_eV_per_atom": -0.233, "structure_is_from": "the Materials Project"}], "energy_above_that_mixture_meV_per_atom": 31}, "notes_on_the_results": {"notes": ["No lower state came from starting with parallel or opposed spins."]}, "run_times": {"relaxation_and_ground_state": ["The learned potential PET-MAD, first guess at the structure, which DFT may not use (9 atoms): 17 s on 4 vCPUs (AMD EPYC).", "r²SCAN single point, 10 runs (9 atoms): from 15 s (54 k-points, spin-polarised) to 42 s (225 k-points, spin-polarised, light settings) on 4 vCPUs (Intel Xeon), summing to 4.3 min.", "r²SCAN single point, 4 runs (18 atoms, spin-polarised, light settings): from 18 s (5×5×5 k-mesh) to 2.1 min (162 k-points) on 16 vCPUs, summing to 4.2 min.", "r²SCAN relaxation (9 atoms, 225 k-points, 8 steps): 54 s on 4 vCPUs (Intel Xeon).", "r²SCAN single point with band energies (9 atoms, 250 k-points, bands at 120 k-points): 52 s on 16 vCPUs (AMD EPYC).", "Together these used 1.7 vCPU-hours."]}}